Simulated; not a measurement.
{"formula": "LaCoN3", "space_group": "C2/m", "property": "spin–orbit splittings at the band edges", "method": {"name": "r²SCAN with spin–orbit coupling", "program": "dft", "known_error": "In our tests on 11 semiconductors with no atom heavier than tellurium, r²SCAN's split-off energies were typically 5% under the measured ones (in Carrier and Wei, arXiv:cond-mat/0403409), while its gaps are usually too narrow, and its spin splittings have had only one test against measurement (Sakano et al., arXiv:1205.3005)."}, "notes": ["The bands, and so the gap, were made self-consistent with spin–orbit coupling, with no atom moved.", "The crystal has an inversion, which with time reversal keeps every level twofold, so no band's spins are split.", "Coordinates of k are in the reciprocal axes of the conventional cell.", "The remaining notes are on the crystal's structure and ground state.", "r²SCAN puts the magnetic metals Cr, Fe and Co too low in energy beside many of their compounds, so this crystal's energy above the hull may be too high."], "values": {"r²SCAN_gap_without_the_coupling_eV": 0.68, "r²SCAN_gap_with_the_coupling_eV": 0.68, "valence_top_at": "near k = (1, 0.22, −0.5)", "conduction_bottom_at": "zone-boundary point k = (0.5, 0.5, 0)", "valence_spin_splitting_meV": 0, "valence_spin_splitting_coefficient_α_eV_Å": 0, "conduction_spin_splitting_meV": 0, "conduction_spin_splitting_coefficient_α_eV_Å": 0}, "structure": {"cell": {"a": 10.707, "b": 4.047, "c": 7.445, "beta": 103.04}, "sites": [["La", "4i", 0.1645, 0, 0.2996], ["Co", "4i", 0.4587, 0, 0.3457], ["N", "4i", 0.3506, 0, 0.9617], ["N", "4i", 0.3669, 0, 0.5266], ["N", "4i", 0.3943, 0, 0.1207]], "relaxed_in": "r²SCAN", "starting_structure": "a calculated one from the Materials Project"}, "ground_state": {"method": "r²SCAN", "program": "dft", "energy_above_hull_meV_per_atom": 36, "magnetic_order": "none"}, "notes_on_the_results": {"notes": ["Without the coupling, neither edge is a threefold level that lies clear of the other bands, so no split-off energy is given.", "The remaining notes are on the crystal's structure and ground state.", "At its size, the gap in r²SCAN is typically 20 to 40% too narrow, by our tests, and can be under half the real one."]}, "run_times": {"this_property": ["r²SCAN+SOC single point with band energies (10 atoms, 108 k-points, with a search for the band edges over many further k-points): 15 s on 16 vCPUs (AMD EPYC)."]}}